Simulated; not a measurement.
{"formula": "VMn3Pd12", "space_group": "P4/mmm", "property": "relaxed structure and formation energy", "method": {"name": "r²SCAN", "program": "dft", "known_error": "On magnetic metals in our tests, it missed measured formation enthalpies by 0.08 eV per atom and volumes by 2% on average. Its competing phases and elements may have used any of our builds. Put on one zero, their energies agreed within 0.13 meV per atom in nine of ten, but about one magnetic run in fifty ended in another state."}, "notes": ["A learned potential took the relaxation's first steps, and DFT finished it. No distortion of lower symmetry was looked for, except any that an order of spins or orbitals brings, so the crystal may be unstable against one.", "The hull is built from a list of measured and predicted phases of these elements, in the same method. Most of those were relaxed by a learned potential and then loosely by DFT, which in a few left the potential's cell as it was.", "In our tests the cohesive energies of 22 transition metals missed by 0.4 eV per atom on average, and a compound carries its elements' errors in proportion.", "The states at the Fermi level are averaged over about 0.1 eV.", "A label such as Mn1 counts that element's sites, in the structure's order.", "The formation energy is relative to bcc V, antiferromagnetic δ-Mn (lower in r²SCAN than its usual form) and fcc Pd (ferromagnetic in r²SCAN, unlike the real metal; the moments lower that metal by about 10 meV per Pd atom).", "Our list of phases has no other structure of this formula, so none was compared.", "r²SCAN can give a metal moments that are too large, or that the real one lacks, and can choose the wrong order."], "structure": {"cell": {"a": 3.883, "c": 15.654}, "sites": [["V", "1a", 0, 0, 0], ["Mn", "1b", 0, 0, 0.5], ["Mn", "2g", 0, 0, 0.251], ["Pd", "1c", 0.5, 0.5, 0], ["Pd", "1d", 0.5, 0.5, 0.5], ["Pd", "2h", 0.5, 0.5, 0.248], ["Pd", "4i", 0, 0.5, 0.1214], ["Pd", "4i", 0, 0.5, 0.3746]], "relaxed_in": "r²SCAN", "before_relaxation": {"source": "a calculated one from the Alexandria database", "space_group": "P4/mmm", "cell": {"a": 3.917, "c": 15.645}, "sites": [["V", "1a", 0, 0, 0], ["Mn", "1b", 0, 0, 0.5], ["Mn", "2g", 0, 0, 0.2514], ["Pd", "1c", 0.5, 0.5, 0], ["Pd", "1d", 0.5, 0.5, 0.5], ["Pd", "2h", 0.5, 0.5, 0.2476], ["Pd", "4i", 0, 0.5, 0.1205], ["Pd", "4i", 0, 0.5, 0.3744]]}}, "values": {"formation_energy_eV_per_atom": -0.345, "energy_above_hull_meV_per_atom": 5, "cohesive_energy_eV_per_atom": 4.32, "band_gap_eV": 0.0, "states_at_fermi_level_per_eV_per_atom": 0.79, "unenhanced_sommerfeld_coefficient_mJ_per_K2_per_mol_of_atoms": 1.86, "density_g_per_cm3": 10.5, "volume_Å3_per_atom": 14.75, "magnetic_order": "ferrimagnetic", "kind_of_order_is_decided_in_this_method": true, "net_moment_μB_per_formula_unit": 13.29, "dimensions_of_bonding": 3, "is_polar": false, "nearest_neighbours_Å": {"Pd–Pd": 2.72, "V–Pd": 2.72, "Mn–Pd": 2.74}, "neighbours": {"V": "12 Pd (8 at 2.72 and 4 at 2.75 Å) [cuboctahedron]", "Mn1 and Mn2": "12 Pd at 2.74 to 2.81 Å [cuboctahedron]", "Pd1": "8 Pd at 2.72 Å and 4 V at 2.75 Å [cuboctahedron]", "Pd2, Pd3 and Pd5": "4 Mn at 2.74 to 2.76 Å and 8 Pd at 2.75 to 2.78 Å [cuboctahedron]", "Pd4": "2 V at 2.72 Å, 8 Pd (2 at 2.72, 4 at 2.75 and 2 at 2.77 Å) and 2 Mn at 2.81 Å [cuboctahedron]"}, "shortest_distances_of_other_pairs_Å": {"V–V": 3.88, "Mn–Mn": 3.88, "V–Mn": 3.93}, "lowest_mixture_of_other_formulas": [{"formula": "MnPd3", "space_group": "I4/mmm", "share_of_atoms": 0.5, "formation_energy_eV_per_atom": -0.364, "structure_is_from": "the Materials Project"}, {"formula": "VMnPd6", "space_group": "P4/mmm", "share_of_atoms": 0.5, "formation_energy_eV_per_atom": -0.336, "structure_is_from": "Alexandria"}], "energy_above_that_mixture_meV_per_atom": 5}, "notes_on_the_results": {"notes": ["The relaxed crystal is itself among the listed phases, one from Alexandria."]}, "run_times": {"relaxation_and_ground_state": ["The learned potential PET-OMat, first guess at the structure, which DFT may not use (16 atoms): 10 s on 4 vCPUs (AMD EPYC).", "r²SCAN single point (16 atoms, 36 k-points, spin-polarised): 10 min on 4 vCPUs (Intel Xeon).", "r²SCAN relaxation (16 atoms, 196 k-points, spin-polarised, 5 steps): 22 s on 16 vCPUs (AMD EPYC).", "r²SCAN single point, 6 runs (16 atoms, spin-polarised, light settings): from 46 s to 89 s (both of those: 196 k-points) on 4 vCPUs (Intel Xeon), summing to 6.0 min.", "r²SCAN single point, 10 runs (spin-polarised): from 14 s (32 atoms, 100 k-points, light settings) to 45 s (32 atoms, 128 k-points, light settings) on 16 vCPUs (AMD EPYC), summing to 4.4 min.", "r²SCAN single point with band energies (16 atoms, 864 k-points, bands at 111 k-points, spin-polarised): 69 s on 16 vCPUs (AMD EPYC).", "Together these used 2.7 vCPU-hours."]}}